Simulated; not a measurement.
{"formula": "VFe8", "space_group": "I4/mmm", "property": "orbital make-up of the electronic states", "method": {"name": "r²SCAN, with Löwdin's projections of the states", "program": "our DFT code", "known_error": "In our tests on 61 crystals, our DFT code and VASP agreed within 0.05 eV on a centre and 1 point on a share nine times in ten, but another choice of orbitals often changes a share by 10 to 60% of itself, and typically moves a centre by 0.1 eV, or by 0.3 for an early metal's d and 0.7 for a metal's p."}, "notes": ["Our DFT code projects the states on free atoms' orbitals, made orthogonal by Löwdin's method, and our own script averages over energy, so counts and shares are approximate.", "A shell's centre is the mean energy of the middle 80% of its filled states, over all its element's atoms, and its marks are the means around their 10% and 90% points. Its count includes its share of the bonds, so a formally empty shell has one too.", "Energies are from the Fermi level, and states are counted down to −12 eV, or −17 for V 3d. A shell may have gaps between its marks, so its centre is a mean and needn't be a level. Weight in a distant band can pull a mark far out, and the centre too.", "Densities of states are of both spins, and are converged to about 5%, except beside narrow peaks and in dips. Those at the Fermi level are averaged over about 0.1 eV, so beside a steep edge they take in its tail.", "The rest of the states lies in shells that aren't named, such as most elements' outer s, or in no orbital, as between the atoms. Most metals' empty p shells aren't projected on, so their neighbours' counts and shares take in part of that weight.", "The remaining notes are on the crystal's structure and ground state.", "r²SCAN puts the magnetic metals Cr, Fe and Co too low in energy beside many of their compounds, so one that has been made can seem unstable, most of all where that element is among its competing phases.", "r²SCAN can give a metal moments that are too large, or that the real one lacks, and can choose the wrong order."], "structure": {"cell": {"a": 8.524, "c": 2.918}, "sites": [["V", "2a", 0, 0, 0], ["Fe", "8h", 0.3322, 0.3322, 0], ["Fe", "8i", 0.3348, 0, 0]], "relaxed_in": "r²SCAN", "starting_structure": "a calculated one from the Open Quantum Materials Database"}, "values": {"filled_shells": {"V 3d": {"electrons_per_atom": 3.9, "centre_eV": -2.37, "lower_mark_eV": -4.1, "upper_mark_eV": -0.8}, "Fe 3d": {"electrons_per_atom": 6.8, "centre_eV": -2.36, "lower_mark_eV": -4.4, "upper_mark_eV": -0.7}}, "states_at_the_fermi_level_per_eV_per_atom": 0.55, "mean_states_per_eV_per_atom_in_ranges_from_the_fermi_level": {"−1.5 to 0 eV": 1.37, "−0.3 to 0 eV": 0.76, "0 to 0.3 eV": 0.4, "0 to 1.5 eV": 0.58}, "shares_at_the_fermi_level_percent": {"Fe 3d": 77, "V 3d": 7, "the rest": 15}, "states_at_the_fermi_level_per_eV_per_atom_of_its_element": {"V 3d": 0.36, "Fe 3d": 0.48}}, "ground_state": {"method": "r²SCAN", "program": "our DFT code", "energy_above_hull_meV_per_atom": 11, "magnetic_order": "ferrimagnetic"}, "notes_on_the_results": {"notes": ["Within 1.5 eV of the Fermi level the density of states, per eV and atom and averaged over about 0.1 eV, is highest (2.22) at −1.45 eV. It stays above half of that from −2.18 to −0.53 eV, which reaches beyond those 1.5 eV. Within 1.5 eV of the Fermi level it is lowest (0.33) at +0.35 eV."]}, "run_times": {"this_property": ["Our DFT code, r²SCAN single point with density of states (9 atoms, 13×13×13 k-mesh, 24×24×24 k-mesh for the density of states, spin-polarised): 2.1 min on 16 vCPUs (AMD EPYC)."]}}